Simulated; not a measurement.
{"formula": "PtScF6", "space_group": "P-1", "property": "relaxed structure and formation energy", "method": {"name": "r²SCAN", "program": "our DFT code", "known_error": "On oxides and halides in our tests, it missed measured formation enthalpies by 0.07 eV per atom and volumes by 1% on average. Its competing phases and elements may have used one too. Put on one zero, their energies agreed within 0.13 meV per atom in nine of ten, but about one magnetic run in fifty ended in another state."}, "notes": ["A learned potential took the relaxation's first steps, and DFT finished it. No distortion of lower symmetry was looked for, except any that an order of spins or orbitals brings, so the crystal may be unstable against one.", "The values with spin–orbit coupling rest on a further run, with no atom moved and the spins started along c. All the others leave it out. In our tests on six compounds, our DFT code and VASP differed by 0.01 eV per atom on average in the coupling's effect on the formation energy.", "The hull is built from a list of measured and predicted phases of these elements, in the same method. Most of those were relaxed by a learned potential and then loosely by DFT, which in a few left the potential's cell as it was.", "In our tests the cohesive energies of 22 transition metals missed by 0.4 eV per atom on average, and a compound carries its elements' errors in proportion.", "A label such as F1 counts that element's sites, in the structure's order.", "The formation energy is relative to fcc Pt, hcp Sc (ferromagnetic in r²SCAN, unlike the real metal; the moments lower that metal by about 40 meV per Sc atom) and F₂ molecules.", "Our list of phases has no other structure of this formula, so none was compared.", "Its gap is called direct or indirect in the zone of the magnetic cell, which is twice as large as the crystal's primitive cell and folds its bands.", "The magnetic orders were compared without spin–orbit coupling, which is strong on Pt, and can change which is lowest.", "r²SCAN can choose the wrong magnetic order, or give one to a crystal that really has none."], "caution": "Some of these results are doubtful; see the notes after them.", "values": {"formation_energy_eV_per_atom": -2.741, "energy_above_hull_meV_per_atom": 81, "cohesive_energy_eV_per_atom": 4.61, "band_gap_eV": 1.63, "gap_is_direct": true, "least_direct_gap_eV": 1.63, "density_g_per_cm3": 5.31, "volume_Å3_per_atom": 13.85, "magnetic_order": "antiferromagnetic", "kind_of_order_is_decided_in_this_method": true, "net_moment_μB_per_formula_unit": 0.0, "formation_energy_with_spin_orbit_eV_per_atom": -2.752, "band_gap_with_spin_orbit_eV": 1.53, "dimensions_of_bonding": 3, "is_polar": false, "nearest_neighbours_Å": {"Sc–F": 1.96, "Pt–F": 1.98}, "neighbours": {"Pt": "6 F (4 at 1.98 and 2 at 2.24 Å)", "Sc": "6 F (2 at 1.96 and 4 at 2.06 Å) [ScF₆ octahedron]", "F1": "1 Pt at 1.98 Å and 1 Sc at 2.06 Å (Pt–F–Sc 140°)", "F2": "1 Pt at 1.98 Å and 1 Sc at 2.06 Å (Pt–F–Sc 138°)", "F3": "1 Sc at 1.96 Å and 1 Pt at 2.24 Å (Sc–F–Pt 138°)"}, "shortest_distances_of_other_pairs_Å": {"Pt–Sc": 3.76}, "lowest_mixture_of_other_formulas": [{"formula": "PtScF7", "space_group": "P2_1/c", "share_of_atoms": 0.844, "formation_energy_eV_per_atom": -2.714, "structure_is_by_analogy": true}, {"formula": "ScF3", "space_group": "Pm-3m", "share_of_atoms": 0.125, "formation_energy_eV_per_atom": -4.256, "structure_is_from": "the Materials Project"}, {"formula": "Pt", "share_of_atoms": 0.031}], "energy_above_that_mixture_meV_per_atom": 81}, "structure": {"cell": {"a": 5.12, "b": 5.118, "c": 5.557, "alpha": 63.66, "beta": 89.53, "gamma": 61.51}, "sites": [["Pt", "1a", 0, 0, 0], ["Sc", "1f", 0.5, 0, 0.5], ["F", "2i", 0.1168, 0.1323, 0.2464], ["F", "2i", 0.2369, 0.149, 0.7485], ["F", "2i", 0.4112, 0.4688, 0.2664]], "relaxed_in": "r²SCAN", "before_relaxation": {"source": "a calculated one from the Alexandria database", "space_group": "P-1", "cell": {"a": 5.262, "b": 5.289, "c": 5.632, "alpha": 62.9, "beta": 89.68, "gamma": 61.57}, "sites": [["Pt", "1a", 0, 0, 0], ["Sc", "1f", 0.5, 0, 0.5], ["F", "2i", 0.126, 0.1229, 0.2458], ["F", "2i", 0.239, 0.1357, 0.7483], ["F", "2i", 0.3972, 0.4682, 0.2671]]}}, "notes_on_the_results": {"notes": ["Through its 6 F, Pt shares corners with 6 Sc. Through its 6 F, Sc shares corners with 6 Pt.", "Without a U, the gap in r²SCAN of a compound with moments on an open d shell can be several times too narrow."]}, "run_times": {"relaxation_and_ground_state": ["The learned potential PET-MAD, first guess at the structure, which DFT may not use (8 atoms): 16 s on 4 vCPUs (Intel Xeon).", "Our DFT code, r²SCAN single point, 13 runs: from 6 s (8 atoms, 100 k-points, light settings) to 25 s (16 atoms, 40 k-points, spin-polarised, light settings) on 4 vCPUs, summing to 2.6 min.", "Our DFT code, r²SCAN single point, 3 runs (spin-polarised): from 11 s (8 atoms, 384 k-points) to 22 s (16 atoms, 192 k-points) on 16 vCPUs (AMD EPYC), summing to 46 s.", "Our DFT code, r²SCAN relaxation (8 atoms, 100 k-points, spin-polarised, 7 steps): 11 s on 16 vCPUs (AMD EPYC).", "Our DFT code, r²SCAN single point with band energies, 3 runs (16 atoms, spin-polarised): from 6 s (30 k-points, bands at 13 k-points) to 32 s (192 k-points, bands at 132 k-points) on 16 vCPUs (AMD EPYC), summing to 53 s.", "Our DFT code, r²SCAN+SOC single point with band energies (16 atoms, 30 k-points, bands at 13 k-points): 61 s on 16 vCPUs (AMD EPYC).", "Together these used 57 vCPU-minutes."]}}